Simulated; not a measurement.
{"formula": "Ac2In(SH)S4", "space_group": "Cmc2_1", "property": "band gap", "method": {"name": "HSE06, without phonons or spin–orbit coupling, but for the values that name the coupling", "program": "dft", "known_error": "In our tests on 150 semiconductors to which it gave 1 to 4 eV, HSE06 missed the measured gap by 0.3 eV on average, and was up to about 1 eV too narrow in ionic ones."}, "notes": ["The change that spin–orbit coupling makes to the gap is from HSE06 made self-consistent with it."], "structure": {"cell": {"a": 4.3, "b": 16.881, "c": 11.746}, "sites": [["In", "4a", 0, 0.095, 0], ["Ac", "4a", 0, 0.3666, 0.2102], ["Ac", "4a", 0, 0.3855, 0.8134], ["H", "4a", 0, 0.2288, 0.5103], ["S", "4a", 0, 0.0144, 0.8009], ["S", "4a", 0, 0.1492, 0.5141], ["S", "4a", 0, 0.1883, 0.1714], ["S", "4a", 0, 0.2062, 0.8576], ["S", "4a", 0, 0.4757, 0.5591]], "relaxed_in": "r²SCAN", "starting_structure": "a calculated one from the Alexandria database"}, "values": {"band_gap_eV": 2.35, "gap_type": "direct", "valence_top_at": "Γ", "conduction_bottom_at": "Γ", "least_direct_gap_eV": 2.35, "band_gap_with_spin_orbit_eV": 2.35, "least_direct_gap_with_spin_orbit_eV": 2.35}, "ground_state": {"method": "r²SCAN", "program": "dft", "energy_above_hull_meV_per_atom": 0, "band_gap_eV": 1.87, "band_gap_with_spin_orbit_eV": 1.86, "magnetic_order": "none"}, "run_times": {"this_property": ["HSE06 single point with band energies (18 atoms, 24 k-points, bands at 4 k-points): 53 s on 32 vCPUs (Intel Xeon).", "HSE06 single point (18 atoms, 10 k-points): 28 s on 16 vCPUs (Intel Xeon).", "HSE06+SOC single point (18 atoms, 10 k-points): 17 min on 32 vCPUs (Intel Xeon).", "Together these used 9.6 vCPU-hours."]}}